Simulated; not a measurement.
{"formula": "ScTaC", "space_group": "Pmmn", "property": "optical response and colour of a metal", "method": {"name": "r²SCAN", "program": "dft", "known_error": "In our tests on 21 metals, its reflectance near 633 nm missed the measured one by 4 percentage points in the median, but by 19 to 28 in copper, TiN and AuAl₂, and in an earlier test by 38 in VN."}, "notes": ["The spectrum is that of independent particles, without local fields or spin–orbit coupling. The free electrons' damping isn't calculated, but taken as 0.1 eV. The transitions between bands are smeared by 0.1 eV, and their lifetimes, which would smooth peaks and dips, are left out.", "A reflectance is a flat surface's at normal incidence, and the colour is that of its mirror reflection in daylight. They and ε are means over polarisations. The film is free-standing and has that mean ε, and the sunlight is AM1.5G. The sphere is far smaller than the wavelength, and a value for a range is a mean over photon energy.", "The lowest plasmon is taken as the first energy at which ε₁ rises through zero with an ε₂ under 2, or under 5 if that zero is sharp. The strongest peak of energy loss can lie far higher. Over 8 eV ε₁ often grazes zero, so the plasmon can be many eV wide, and another zero could have counted. Its energy hasn't been tested against measurement."], "structure": {"origin_choice": 2, "cell": {"a": 3.249, "b": 4.357, "c": 6.544}, "sites": [["Sc", "2a", 0.25, 0.25, 0.1378], ["Ta", "2a", 0.25, 0.25, 0.6011], ["C", "2b", 0.25, 0.75, 0.6253]], "relaxed_in": "r²SCAN", "starting_structure": "a calculated one from the Alexandria database"}, "values": {"unscreened_plasma_energy_of_free_electrons_eV": 3.47, "least_unscreened_plasma_energy_over_polarisations_eV": 1.73, "polarisation_of_plasmon_and_onset": "along b", "lowest_plasmon_eV": 18.25, "interband_onset_eV": null, "reflectance_percent": {"450 nm": 38, "550 nm": 43, "633 nm": 52, "650 nm": 52}, "permittivity_at_633_nm": {"ε1": -2.2, "ε2": 16}, "interband_ε2": {"0.5 eV": 27, "0.75 eV": 28, "1 eV": 33, "1.25 eV": 27, "1.5 eV": 24, "2 eV": 15, "3 eV": 9.4, "5 eV": 9.5}, "plasmonic_quality_−ε1/ε2_at_633_nm": 0.14, "colour_CIELAB": {"L*": 73, "a*": 4, "b*": 7, "C*": 9}, "sunlight_absorbed_by_an_opaque_piece_percent": 47, "daylight_through_a_10_nm_film_percent": 36, "width_of_hyperbolic_range_eV": 0.08, "absorption_of_a_small_sphere_in_water_um2_per_um3": {"400 to 700 nm": 20, "700 to 1350 nm": 5.7}, "mean_interband_ε2_from_800_to_2500_nm": 28}, "ground_state": {"method": "r²SCAN", "program": "dft", "energy_above_hull_meV_per_atom": 6, "magnetic_order": "none"}, "notes_on_the_results": {"notes": ["The free electrons' plasma energy is 3.47 eV (3.7 along a, 4.4 along b and 1.7 along c). The plasmon is given for light polarised along b, where the crystal conducts best. That polarisation's ε₁ first rises through zero at 2.03 eV, but with an ε₂ of 8.6 that is too damped to count as a plasmon. The lowest zero that is sharp, or has little loss, is the plasmon at 18.25 eV.", "Up to 8 eV, the mean ε₂ of the transitions between bands has local peaks of 33 at 1.0 eV and 10 at 5.8 eV. For light polarised along b, the ε₂ of the transitions between bands is already over 1 at 0.3 eV, the lowest energy that is looked at, so no onset is given. A clear window, in which it stays under 1 just above the plasmon, is looked for only where the plasmon lies under 5 eV.", "At 633 nm, by axis, ε is −3.7 + 15i along a, −0.85 + 8.9i along b and −2.2 + 24i along c. Depending on the polarisation, it reflects 54% along a, 42% along b and 58% along c, a contrast of 16 points.", "The absorption of a small sphere of it in water has no strong, clear peak between 0.5 and 5 eV. The sphere's plasmon needs ε₁ near −3.5 and a small ε₂.", "From 0.33 eV to 0.41 eV the crystal is hyperbolic: ε₁ is negative for one polarisation and positive for another, and in both larger in size than ε₂. The loss matters least at 0.34 eV, where ε is −68 + 60i along a, −118 + 102i along b and 16 + 13i along c. Its lower end is set by the positive ε₁, and just beyond it ε is 13 + 13i along c. Its upper end is set by the negative ε₁, and just beyond it ε is −76 + 77i along b."]}, "run_times": {"this_property": ["r²SCAN single point with independent-particle optics (6 atoms, 630 k-points, 49 empty bands, k·p interpolation between the k-points): 19 min on 4 vCPUs (Intel Xeon)."]}}